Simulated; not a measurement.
{"material": "amorphous Mg₀.₇Y₀.₃O₁.₁₅ on Si", "family": "amorphous insulators on silicon, germanium and other cubic channels", "design": {"channel": "Si", "host": "Mg", "guest": "Y", "share": 0.3, "nitrogen": 0}, "what": "one cell of amorphous Mg₀.₇Y₀.₃O₁.₁₅", "formula": "Mg38Y16O62", "method": "Quenched from the melt with the learned potential PET-MAD, which also gave the vibrations, and relaxed with its cell in r²SCAN (our DFT code). The gap with vibrations is from one snapshot, so its difference from the gap at rest is noisy. A gap is at Γ. It passes over one filled level for every 20 anions, and up to as many empty ones that are spread over fewer than ten atoms. The optical permittivity is from r²SCAN in VASP.", "check_against_measurements": {"summary": "This method failed its check, against internal photoemission from one group on 12 channels and photoemission from seven groups on silicon. Between channels, a change in the insulator's conduction edge over the channel's valence edge was 0.68 eV off (root mean square), where 0.5 was allowed and predicting no change gives 0.70. A change of insulator was 0.69 eV off for electrons, against 0.64, and 0.87 for holes, against 0.92. Without silica, both were about twice as far off as predicting no change. Against internal photoemission, the conduction edges of insulators other than silica lay 0.5 eV too low on silicon, on average, and 0.5 eV too high on germanium. Barriers for holes were 0.7 eV too high on average, and Al₂O₃'s and HfO₂'s on silicon 0.9 to 2.3 eV too high. Nine of the alloy channels weren't compared, SiGe among them. The channel's gap, which the barrier for electrons subtracts, is unchecked, as are the density, the permittivity and the bonds.", "properties": {}}, "caveats": ["By our own rule, a cell is partly crystallised if its cations' strongest Bragg peak is over half a perfect crystal's. Glassy ones have 0.15 to 0.4 of it, and some lie between.", "The hybrid's gaps of these glasses can miss those of real films by about 2 eV either way. Silica's is 9.9 eV against a measured 8.9 (Afanas'ev and Stesmans, 2000)."], "quench_ps": 13.8, "partly_crystallised": false, "density_g_cm3": 3.759, "optical_permittivity_zz": 3.273, "gap_ev": {"r2scan": 3.765, "hse06": 4.712, "dielectric_dependent_pbe0": 5.958, "dielectric_dependent_pbe0_with_vibrations": 5.585}, "cations": {"Mg": {"anions_around": 4.447, "median_bond_angstrom": 2.015}, "Y": {"anions_around": 6.312, "median_bond_angstrom": 2.31}}, "largest_force_left_ev_angstrom": 0.052, "structure_from_learned_potential": {"lattice_angstrom": [[11.416, 0.0, 0.0], [0.0, 11.416, 0.0], [0.0, 0.0, 11.416]], "sites_fractional": [["O", 0.7573, 0.8226, 0.3284], ["Mg", 0.053, 0.7769, 0.7598], ["O", 0.4589, 0.2698, 0.5926], ["O", 0.9933, 0.7878, 0.3776], ["Mg", 0.2274, 0.6496, 0.6119], ["O", 0.3109, 0.1084, 0.7484], ["Y", 0.6598, 0.4407, 0.2463], ["Y", 0.1758, 0.1623, 0.424], ["Mg", 0.8716, 0.9226, 0.7429], ["Y", 0.6334, 0.6414, 0.5694], ["O", 0.2121, 0.8139, 0.5643], ["Mg", 0.5491, 0.3065, 0.7393], ["O", 0.1687, 0.5076, 0.9531], ["Mg", 0.1809, 0.4334, 0.4713], ["O", 0.9235, 0.7785, 0.1201], ["Y", 0.8297, 0.3897, 0.0179], ["Mg", 0.7785, 0.9861, 0.3307], ["Mg", 0.6447, 0.014, 0.9226], ["O", 0.6661, 0.4102, 0.894], ["Mg", 0.7584, 0.1591, 0.7902], ["O", 0.3063, 0.2822, 0.0796], ["O", 0.6296, 0.0271, 0.269], ["Y", 0.0713, 0.8854, 0.215], ["Y", 0.5997, 0.8375, 0.2128], ["O", 0.5404, 0.1039, 0.0682], ["Mg", 0.3108, 0.2707, 0.6833], ["O", 0.7143, 0.9841, 0.7607], ["O", 0.2624, 0.5822, 0.4575], ["Mg", 0.3044, 0.8698, 0.4266], ["O", 0.3124, 0.595, 0.7414], ["Y", 0.9926, 0.1615, 0.8887], ["Mg", 0.722, 0.1144, 0.1225], ["O", 0.4521, 0.6078, 0.9271], ["O", 0.7699, 0.358, 0.3986], ["O", 0.1979, 0.8658, 0.8041], ["O", 0.8427, 0.488, 0.1928], ["O", 0.4444, 0.8193, 0.1025], ["Mg", 0.4365, 0.9668, 0.0155], ["Mg", 0.6202, 0.8386, 0.7473], ["O", 0.0317, 0.0206, 0.0286], ["Y", 0.8608, 0.671, 0.2759], ["Mg", 0.9021, 0.3924, 0.5074], ["Mg", 0.1324, 0.657, 0.363], ["O", 0.3983, 0.3352, 0.8388], ["Mg", 0.8312, 0.201, 0.3698], ["Mg", 0.4335, 0.1354, 0.4825], ["Y", 0.6036, 0.359, 0.5055], ["O", 0.3609, 0.1634, 0.305], ["O", 0.9147, 0.5562, 0.941], ["Y", 0.7765, 0.7129, 0.9735], ["O", 0.6999, 0.2882, 0.1216], ["Mg", 0.8801, 0.9373, 0.0108], ["O", 0.1738, 0.7988, 0.0667], ["O", 0.6125, 0.4775, 0.6723], ["Mg", 0.9468, 0.6121, 0.5812], ["Mg", 0.2935, 0.1888, 0.9038], ["O", 0.3676, 0.5929, 0.217], ["O", 0.5586, 0.5372, 0.4218], ["O", 0.682, 0.6913, 0.8111], ["O", 0.9417, 0.817, 0.6242], ["Mg", 0.6953, 0.0274, 0.5919], ["Mg", 0.5192, 0.8735, 0.5288], ["O", 0.6837, 0.8421, 0.5742], ["Mg", 0.3067, 0.749, 0.1689], ["Mg", 0.4933, 0.6061, 0.0924], ["O", 0.307, 0.0261, 0.4931], ["O", 0.5365, 0.3044, 0.3289], ["O", 0.1878, 0.3553, 0.3139], ["O", 0.0862, 0.0332, 0.5439], ["Y", 0.5385, 0.2906, 0.9953], ["O", 0.5821, 0.1675, 0.8383], ["Y", 0.3742, 0.7552, 0.813], ["O", 0.9258, 0.8283, 0.8778], ["Mg", 0.2708, 0.1273, 0.1626], ["Mg", 0.1704, 0.9331, 0.9594], ["O", 0.4867, 0.7621, 0.6585], ["Y", 0.0339, 0.4584, 0.8003], ["Y", 0.3661, 0.3811, 0.2401], ["O", 0.0749, 0.6194, 0.6974], ["O", 0.4627, 0.7978, 0.3881], ["Mg", 0.4762, 0.0604, 0.7443], ["O", 0.1427, 0.2779, 0.8689], ["Mg", 0.0021, 0.1379, 0.1563], ["Mg", 0.061, 0.8701, 0.5135], ["O", 0.1283, 0.0723, 0.2486], ["Mg", 0.5835, 0.5525, 0.8304], ["O", 0.6622, 0.6525, 0.1445], ["Mg", 0.7674, 0.4013, 0.743], ["O", 0.7104, 0.8908, 0.0379], ["O", 0.4983, 0.9229, 0.8573], ["O", 0.0615, 0.5895, 0.218], ["O", 0.9799, 0.2504, 0.4384], ["Mg", 0.5202, 0.1502, 0.2438], ["O", 0.2158, 0.802, 0.3017], ["O", 0.8052, 0.1011, 0.9629], ["Mg", 0.2272, 0.9839, 0.6491], ["O", 0.0069, 0.3009, 0.0971], ["O", 0.8908, 0.3179, 0.8491], ["O", 0.5304, 0.0339, 0.5804], ["O", 0.8057, 0.6368, 0.4824], ["Mg", 0.9498, 0.124, 0.5676], ["O", 0.8143, 0.0615, 0.4777], ["O", 0.2876, 0.0471, 0.0108], ["Mg", 0.8264, 0.8077, 0.4908], ["O", 0.898, 0.4645, 0.6588], ["O", 0.7117, 0.2604, 0.6538], ["Mg", 0.3279, 0.4948, 0.8738], ["O", 0.8591, 0.097, 0.2309], ["Y", 0.0087, 0.4116, 0.2722], ["O", 0.5115, 0.4349, 0.1199], ["Mg", 0.1592, 0.353, 0.0249], ["O", 0.1975, 0.2986, 0.5658], ["Y", 0.0609, 0.6455, 0.0396], ["Mg", 0.4129, 0.629, 0.3807], ["O", 0.0217, 0.5114, 0.4448], ["O", 0.9206, 0.0913, 0.7319]]}, "structure_after_r2scan": {"lattice_angstrom": [[11.718, 0.129, 0.087], [0.129, 11.073, -0.024], [0.087, -0.024, 11.367]], "sites_fractional": [["O", 0.755, 0.8134, 0.3293], ["Mg", 0.0588, 0.7793, 0.7566], ["O", 0.4515, 0.2722, 0.5947], ["O", 0.9896, 0.7958, 0.3761], ["Mg", 0.2275, 0.6469, 0.6122], ["O", 0.3137, 0.1053, 0.7521], ["Y", 0.6552, 0.4457, 0.2452], ["Y", 0.1759, 0.1649, 0.4257], ["Mg", 0.8655, 0.9141, 0.7388], ["Y", 0.642, 0.6384, 0.571], ["O", 0.2061, 0.816, 0.5691], ["Mg", 0.5452, 0.3052, 0.7379], ["O", 0.1666, 0.509, 0.944], ["Mg", 0.1733, 0.436, 0.4766], ["O", 0.925, 0.7813, 0.1196], ["Y", 0.831, 0.3824, 0.0214], ["Mg", 0.7796, 0.9823, 0.3326], ["Mg", 0.6425, 0.0105, 0.9245], ["O", 0.6711, 0.4094, 0.8965], ["Mg", 0.7618, 0.1581, 0.8005], ["O", 0.2965, 0.2858, 0.0809], ["O", 0.6343, 0.0279, 0.272], ["Y", 0.0703, 0.8879, 0.216], ["Y", 0.6043, 0.8342, 0.2117], ["O", 0.5419, 0.0992, 0.0693], ["Mg", 0.3072, 0.2723, 0.6864], ["O", 0.7145, 0.9832, 0.7629], ["O", 0.2636, 0.5806, 0.4563], ["Mg", 0.3047, 0.8711, 0.4338], ["O", 0.3182, 0.5951, 0.7364], ["Y", 0.9938, 0.1525, 0.8827], ["Mg", 0.7229, 0.1078, 0.1253], ["O", 0.4505, 0.6098, 0.9233], ["O", 0.752, 0.3568, 0.4019], ["O", 0.197, 0.8674, 0.8063], ["O", 0.8456, 0.4797, 0.204], ["O", 0.4483, 0.8133, 0.1071], ["Mg", 0.4386, 0.9632, 0.0178], ["Mg", 0.6217, 0.839, 0.7441], ["O", 0.0331, 0.0165, 0.028], ["Y", 0.8721, 0.6668, 0.2755], ["Mg", 0.8814, 0.4259, 0.4889], ["Mg", 0.1358, 0.6551, 0.3592], ["O", 0.3984, 0.3339, 0.8428], ["Mg", 0.8307, 0.2052, 0.3656], ["Mg", 0.4294, 0.1358, 0.4826], ["Y", 0.592, 0.3584, 0.5025], ["O", 0.3611, 0.1559, 0.3041], ["O", 0.9149, 0.551, 0.9453], ["Y", 0.7774, 0.7064, 0.9715], ["O", 0.6984, 0.2869, 0.1246], ["Mg", 0.8826, 0.933, 0.0134], ["O", 0.1772, 0.797, 0.0707], ["O", 0.6117, 0.4721, 0.6741], ["Mg", 0.9533, 0.6185, 0.5868], ["Mg", 0.2962, 0.1888, 0.9081], ["O", 0.3678, 0.5948, 0.2223], ["O", 0.5605, 0.5434, 0.4231], ["O", 0.6847, 0.6883, 0.8106], ["O", 0.9446, 0.8084, 0.6209], ["Mg", 0.6957, 0.0606, 0.5988], ["Mg", 0.5335, 0.8755, 0.5213], ["O", 0.6902, 0.8353, 0.5749], ["Mg", 0.3073, 0.7544, 0.1747], ["Mg", 0.4898, 0.6134, 0.0899], ["O", 0.3039, 0.0318, 0.5011], ["O", 0.5263, 0.3072, 0.3284], ["O", 0.1914, 0.3537, 0.3208], ["O", 0.0823, 0.0414, 0.5434], ["Y", 0.5448, 0.2914, 0.9953], ["O", 0.5812, 0.1658, 0.8394], ["Y", 0.377, 0.7581, 0.8054], ["O", 0.9272, 0.8223, 0.8752], ["Mg", 0.2682, 0.1293, 0.1653], ["Mg", 0.1761, 0.9334, 0.9637], ["O", 0.4931, 0.7634, 0.6534], ["Y", 0.0296, 0.4508, 0.7971], ["Y", 0.363, 0.3857, 0.239], ["O", 0.0798, 0.6128, 0.6984], ["O", 0.4611, 0.8044, 0.3865], ["Mg", 0.4759, 0.06, 0.7443], ["O", 0.1405, 0.2704, 0.866], ["Mg", 0.0009, 0.1375, 0.1543], ["Mg", 0.0596, 0.8745, 0.512], ["O", 0.1263, 0.0779, 0.2487], ["Mg", 0.5848, 0.5516, 0.8331], ["O", 0.6603, 0.6447, 0.1364], ["Mg", 0.7672, 0.3958, 0.7383], ["O", 0.7131, 0.8899, 0.0409], ["O", 0.5005, 0.9201, 0.8578], ["O", 0.0656, 0.5911, 0.2109], ["O", 0.9731, 0.2681, 0.4251], ["Mg", 0.5184, 0.1473, 0.2437], ["O", 0.2136, 0.8088, 0.3081], ["O", 0.8084, 0.1021, 0.966], ["Mg", 0.2238, 0.988, 0.6527], ["O", 0.0084, 0.3013, 0.0929], ["O", 0.8886, 0.3117, 0.8454], ["O", 0.5353, 0.0382, 0.5776], ["O", 0.8138, 0.6224, 0.4815], ["Mg", 0.9454, 0.1351, 0.5656], ["O", 0.8161, 0.0642, 0.4774], ["O", 0.2914, 0.0436, 0.0151], ["Mg", 0.8296, 0.8041, 0.4893], ["O", 0.8964, 0.4639, 0.6558], ["O", 0.7078, 0.2456, 0.6537], ["Mg", 0.3272, 0.4971, 0.8735], ["O", 0.8616, 0.0908, 0.2286], ["Y", 0.0195, 0.4065, 0.2692], ["O", 0.508, 0.4361, 0.1195], ["Mg", 0.1553, 0.353, 0.0188], ["O", 0.1886, 0.3011, 0.5762], ["Y", 0.0603, 0.6506, 0.0315], ["Mg", 0.414, 0.6314, 0.3858], ["O", 0.0248, 0.525, 0.4387], ["O", 0.9183, 0.0845, 0.7287]]}, "run_times": ["r²SCAN and HSE06 on the channel's crystal in our DFT code (8 atoms): 26 s on 16 vCPUs (Intel Xeon).", "melt, quench and vibrations of the glass with PET-MAD, 6 runs (116 atoms): 1,567 to 2,259 s each on 4 vCPUs (AMD EPYC).", "r²SCAN relaxation of the glass in our DFT code, 6 runs (116 atoms): 139 to 597 s each on 16 vCPUs (AMD EPYC, Intel Xeon).", "levels of the glass in our DFT code, once with HSE06 and twice with dielectric-dependent PBE0, 6 runs (116 atoms): 293 to 658 s each on 16 vCPUs (AMD EPYC, Intel Xeon).", "melt and quench of the insulator on the channel with PET-MAD, 10 runs (233 atoms): 1,091 to 3,109 s each on 16 vCPUs (AMD EPYC, Intel Xeon).", "r²SCAN relaxation of the stack in our DFT code, 10 runs (233 atoms): 112 to 345 s each on 16 vCPUs (AMD EPYC, Intel Xeon)."]}